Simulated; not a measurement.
{"formula": "HgP2H4", "space_group": "Cc", "property": "band gap", "method": {"name": "HSE06, without phonons or spin–orbit coupling, but for the values that name the coupling", "program": "dft", "known_error": ""}, "notes": ["HSE06's band edges were sought on its k-mesh, at points where the ground state's bands lie at or near their edges, and where its own levels pointed to a narrower gap. So a place that symmetry doesn't fix is usually taken from those bands, and is only rough.", "The change that spin–orbit coupling makes to the gap is from HSE06 made self-consistent with it.", "Coordinates of k are in the reciprocal axes of the conventional cell."], "caution": "The crystal's structure or ground state is in some doubt; see the notes after the results.", "structure": {"cell": {"a": 5.644, "b": 14.16, "c": 6.767, "beta": 106.78}, "sites": [["Hg", "4a", 0, 0.0498, 0], ["P", "4a", 0.0027, 0.3228, -0.007], ["P", "4a", 0.1021, 0.1893, 0.4737], ["H", "4a", -0.0372, 0.3532, 0.786], ["H", "4a", 0.0224, 0.4168, 0.0704], ["H", "4a", 0.1039, 0.2898, 0.4856], ["H", "4a", 0.148, 0.1791, 0.6905]], "relaxed_in": "r²SCAN", "starting_structure": "a calculated one from the Alexandria database"}, "values": {"band_gap_eV": 3.29, "gap_type": "indirect", "valence_top_at": "near k = (0.5, 0, −0.58)", "conduction_bottom_at": "zone-boundary point k = (0.5, 0.5, 0)", "least_direct_gap_eV": 3.37, "least_direct_gap_at": "near k = (0.5, 0.5, −0.1)", "band_gap_with_spin_orbit_eV": 3.22, "least_direct_gap_with_spin_orbit_eV": 3.3}, "ground_state": {"method": "r²SCAN", "program": "dft", "energy_above_hull_meV_per_atom": 46, "band_gap_eV": 2.78, "band_gap_with_spin_orbit_eV": 2.71, "magnetic_order": "none"}, "notes_on_the_results": {"notes": ["The remaining notes are on the crystal's structure and ground state.", "The crystal's relaxation moved far from the starting structure.", "Started from a learned potential's guess instead, DFT relaxes the crystal into another form, with space group Cc and 17.55 Å³ per atom, which is 4 meV per atom lower."]}, "run_times": {"this_property": ["HSE06 single point with band energies, 2 runs (14 atoms): 20 s (36 k-points, bands at 4 k-points) and 22 s (20 k-points, bands at 2 k-points) on 16 vCPUs (Intel Xeon).", "HSE06+SOC single point with band energies (14 atoms, 20 k-points, bands at 2 k-points): 1.9 min on 16 vCPUs (Intel Xeon).", "Together these used 41 vCPU-minutes."]}}